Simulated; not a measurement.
{"material": "amorphous SiO₂/largely crystalline HfO₂ with an oxide layer of 50% Li and 50% Sn, at 3.6×10¹⁴ cations/cm²", "family": "thinner and thicker dipole layers between amorphous silica and largely crystalline hafnia", "design": {"dopant": "Sn", "codopant": "Li", "share": 50, "cations": 4}, "added_cations_1e14_per_cm2": {"Li": 1.81, "Sn": 1.81}, "method": "Learned potentials made this structure. NEP89 quenched the two films, and PET-MAD relaxed them, and then, with every mass set to 25 u, melted the middle of the stack at 5000 K, held it at 3200 K for 4.5 ps, cooled it to 1400 K in 9 ps and then to 100 K, and relaxed it. r²SCAN at 500 eV (PAW, Γ point, dipole correction) then relaxed it for up to 12 steps, towards 0.12 eV/Å. Atoms tagged 0 stayed where the potentials put them, and those tagged 2 moved as one body. The undoped stacks' and crystalline oxides' values were calculated beforehand in the DFT code, with the same PAW files. A threshold shift is the vacuum step of a blank, which is the same stack with a layer of HfO₂, less this stack's. The blank's layer has as many cations as this one. What HSE06 adds to the blank is taken from a blank with eight. No cell was tested for whether bonds still join the silica to the hafnia.", "check_against_measurements": "At this dose the method failed its check. With La, Al and Y, mean shifts from the blank were 0.165 V off, where predicting no shift gives 0.166, though the three came out in the measured order. From the stack with no layer, which wasn't the check's zero, they were 0.05 V off. The measured values were interpolated or scaled from other doses, and the other elements and quantities are unchecked at this one. No measured shift was compared for Li. No measured shift was compared for Sn.", "limits": "There is no silicon channel, gate metal or fixed charge, and the layer was put at the interface by hand. The potentials have no explicit long-range electrostatics. PET-MAD's energies favour large dipoles more than r²SCAN's do, so it probably exaggerates differences between layers. The slab's free faces can set its gap. The melt's height is fixed by an assumed volume for each oxide, which the added thickness mostly repeats.", "note": "This is one small glass. Its step scatters from glass to glass by 0.6 to 1.2 V, depending on the layer, so only the mean of many is a prediction. A state's shares are as the DFT code divides it among the atoms, and another division would give other shares.", "zero_of_the_shifts": "The blank only adds HfO₂ to HfO₂, which should shift nothing, yet its vacuum step lies 0.21 ± 0.05 V from that of the stack with no layer, for an unknown cause. So the zero of these shifts is unsure by about that much, and those from the blank were mostly more negative than the measured ones.", "threshold_shift_of_all_cells_V": {"mean": -0.306, "standard_error": 0.077, "cells": 124, "mean_from_the_stack_with_no_layer": -0.094}, "r2SCAN": {"vacuum_step_hafnia_less_silica_eV": 0.537, "slab_gap_eV": 1.263, "highest_filled_state_shares": {"O": 0.95, "Si": 0.0, "Hf": 0.05, "Li": 0.0, "Sn": 0.0}, "lowest_empty_state_shares": {"O": 0.58, "Si": 0.04, "Hf": 0.02, "Li": 0.01, "Sn": 0.35}, "threshold_shift_V": -1.951, "largest_force_left_eV_per_angstrom": 0.75, "dopants": {"Li": {"effective_coordination_number": 2.61, "oxygen_bond_angstrom": 1.866, "share_of_its_oxygens_on_Si": 0.6, "share_of_its_oxygens_on_Hf": 0.6}, "Sn": {"effective_coordination_number": 4.17, "oxygen_bond_angstrom": 2.003, "share_of_its_oxygens_on_Si": 0.5, "share_of_its_oxygens_on_Hf": 0.62}}, "Si_O_Si_bridges": 43, "oxygens_on_one_Si": 10, "O_O_bonds": 0}, "structure_from_the_learned_potentials": {"cell_angstrom": [10.5, 10.5, 27.0], "elements": "O O O O O Si Si Si Si O Si Si O O O O O O O O Si Si O O Si Si O O O O Si O O Si Si O O Si O O Si Si Si Si O Si O O O O O O Si Si O O O Si O O O O O Si O O O O O Si O O Hf O Hf Hf Hf Hf O O O O O O O O O O O Hf O O O O O O O O O O O O O O Hf Hf Hf O O O O O Hf Hf Hf O O O O O Hf Hf Hf Hf Hf Hf O Hf O Hf Hf O O O O O Hf Hf O O Hf O O O O O O Li Li Sn O Sn O", "tags": "011010011110010011100101011000111100001111111011100001110000000000111001221111211121211221222121121212211212212121211212122122221122111121222112111111111", "positions_angstrom": [[1.5, 6.109, 8.405], [10.18, 1.442, 11.751], [9.605, 8.37, 12.179], [9.453, 1.032, 5.078], [0.973, 6.421, 11.513], [4.208, 8.184, 6.083], [9.647, 2.476, 5.873], [0.253, 4.626, 13.757], [0.462, 8.0, 11.39], [3.796, 9.164, 10.297], [7.472, 4.142, 9.397], [3.072, 6.487, 8.271], [7.533, 4.379, 7.774], [9.891, 4.616, 12.325], [8.498, 3.562, 5.459], [2.8, 2.696, 7.397], [2.144, 1.514, 9.649], [1.09, 3.78, 10.57], [7.358, 5.534, 10.213], [9.347, 2.106, 7.436], [7.524, 4.675, 6.188], [0.196, 5.057, 10.982], [7.769, 8.031, 7.516], [3.584, 3.451, 10.58], [6.704, 9.218, 7.546], [0.13, 6.85, 8.773], [10.382, 6.055, 14.44], [3.265, 4.152, 5.313], [8.193, 6.123, 5.803], [9.105, 8.671, 5.276], [2.204, 2.623, 10.85], [5.486, 2.639, 12.267], [9.095, 0.626, 9.575], [6.173, 1.164, 12.191], [9.963, 10.041, 5.589], [0.976, 9.902, 5.07], [5.645, 8.907, 6.361], [2.952, 1.328, 8.261], [5.463, 0.457, 10.934], [9.508, 1.253, 16.638], [6.541, 6.16, 11.484], [4.211, 7.69, 10.861], [8.954, 1.743, 10.758], [5.1, 3.608, 11.039], [0.304, 8.148, 9.745], [2.338, 2.895, 5.84], [7.693, 1.381, 11.698], [3.626, 6.632, 9.773], [9.905, 5.658, 9.656], [3.351, 7.867, 7.436], [0.69, 3.065, 5.708], [9.98, 10.101, 7.211], [4.397, 5.188, 5.951], [4.9, 10.178, 9.679], [5.946, 9.2, 8.949], [5.203, 5.122, 11.666], [5.934, 4.643, 5.748], [2.359, 10.478, 5.685], [3.961, 5.355, 7.519], [3.424, 9.337, 5.263], [2.252, 0.192, 7.317], [2.692, 1.472, 5.09], [4.458, 0.77, 8.525], [8.807, 7.499, 6.41], [10.143, 7.243, 7.273], [4.354, 6.725, 5.336], [1.57, 8.933, 12.118], [8.659, 3.184, 10.016], [6.063, 3.391, 9.75], [9.003, 0.622, 7.993], [7.481, 0.161, 7.563], [5.827, 7.528, 10.977], [3.958, 5.026, 21.501], [5.108, 3.275, 21.926], [7.557, 8.609, 17.581], [5.228, 3.659, 16.131], [0.545, 6.644, 16.368], [0.347, 10.212, 16.502], [10.358, 3.285, 21.93], [1.337, 10.446, 18.208], [4.391, 5.343, 16.937], [1.439, 3.172, 18.308], [2.666, 3.283, 21.877], [9.265, 6.278, 17.072], [5.428, 5.027, 20.112], [9.122, 3.469, 17.743], [9.398, 9.003, 17.052], [5.427, 8.528, 20.11], [10.354, 10.284, 21.925], [2.521, 1.422, 14.184], [7.912, 10.282, 21.876], [7.954, 8.532, 19.918], [5.429, 1.53, 20.107], [1.67, 1.592, 16.15], [2.663, 10.28, 21.873], [7.021, 10.4, 18.31], [1.553, 6.576, 18.159], [2.707, 1.535, 19.918], [2.352, 1.925, 12.289], [2.705, 8.534, 19.913], [3.908, 3.04, 17.638], [5.105, 10.279, 21.923], [5.103, 6.777, 21.925], [3.529, 10.146, 14.291], [3.486, 5.603, 13.421], [1.293, 10.285, 20.4], [2.913, 1.34, 17.832], [7.956, 5.031, 19.921], [10.354, 6.781, 21.926], [3.668, 7.352, 12.341], [7.911, 6.785, 21.876], [1.098, 8.484, 15.678], [6.547, 3.279, 20.4], [7.795, 1.746, 17.723], [1.296, 3.285, 20.402], [4.158, 2.116, 15.029], [6.816, 6.824, 18.264], [7.958, 1.534, 19.919], [6.512, 9.109, 15.992], [7.915, 3.282, 21.877], [2.77, 4.878, 17.831], [3.956, 8.528, 21.499], [9.206, 8.532, 21.504], [7.815, 5.095, 17.714], [6.542, 6.779, 20.401], [9.209, 5.031, 21.504], [2.662, 6.784, 21.869], [3.961, 1.528, 21.501], [2.785, 6.891, 14.714], [0.202, 3.054, 16.613], [6.544, 10.28, 20.4], [0.177, 8.534, 20.114], [7.024, 4.617, 15.986], [6.631, 3.346, 18.299], [0.886, 0.041, 14.296], [4.157, 0.104, 17.072], [9.21, 1.534, 21.505], [5.39, 0.179, 15.461], [0.179, 1.538, 20.114], [2.707, 5.029, 19.916], [1.292, 6.783, 20.397], [4.866, 4.692, 14.395], [6.484, 1.738, 16.211], [0.177, 5.033, 20.112], [1.397, 4.766, 16.294], [6.124, 0.382, 13.557], [1.856, 4.469, 13.406], [8.973, 6.871, 13.248], [6.686, 5.371, 14.324], [9.541, 10.45, 13.14], [10.337, 3.342, 14.649], [2.245, 8.657, 13.973], [7.307, 6.242, 12.849]]}, "structure_after_r2SCAN": {"cell_angstrom": [10.5, 10.5, 27.0], "elements": "O O O O O Si Si Si Si O Si Si O O O O O O O O Si Si O O Si Si O O O O Si O O Si Si O O Si O O Si Si Si Si O Si O O O O O O Si Si O O O Si O O O O O Si O O O O O Si O O Hf O Hf Hf Hf Hf O O O O O O O O O O O Hf O O O O O O O O O O O O O O Hf Hf Hf O O O O O Hf Hf Hf O O O O O Hf Hf Hf Hf Hf Hf O Hf O Hf Hf O O O O O Hf Hf O O Hf O O O O O O Li Li Sn O Sn O", "tags": "011010011110010011100101011000111100001111111011100001110000000000111001221111211121211221222121121212211212212121211212122122221122111121222112111111111", "positions_angstrom": [[1.5, 6.109, 8.405], [10.322, 1.601, 11.402], [9.468, 8.647, 11.988], [9.453, 1.032, 5.078], [0.868, 6.522, 11.555], [4.208, 8.184, 6.083], [9.647, 2.476, 5.873], [0.089, 4.722, 13.756], [0.37, 8.051, 11.314], [3.841, 9.315, 10.394], [7.334, 4.192, 9.37], [3.072, 6.487, 8.271], [7.533, 4.379, 7.774], [9.816, 4.629, 12.258], [8.498, 3.562, 5.459], [2.8, 2.696, 7.397], [2.164, 1.569, 9.653], [1.14, 3.884, 10.549], [7.294, 5.59, 10.18], [9.347, 2.106, 7.436], [7.524, 4.675, 6.188], [0.167, 5.096, 10.984], [7.769, 8.031, 7.516], [3.574, 3.411, 10.881], [6.704, 9.218, 7.546], [0.128, 6.84, 8.746], [10.278, 6.227, 14.291], [3.265, 4.152, 5.313], [8.193, 6.123, 5.803], [9.105, 8.671, 5.276], [2.141, 2.63, 10.899], [5.846, 2.69, 12.181], [8.976, 0.592, 9.58], [6.314, 1.126, 12.209], [9.963, 10.041, 5.589], [0.976, 9.902, 5.07], [5.645, 8.907, 6.361], [2.952, 1.328, 8.261], [5.756, 0.554, 10.796], [9.319, 1.311, 16.632], [6.5, 6.212, 11.476], [4.165, 7.793, 10.873], [8.864, 1.757, 10.703], [5.13, 3.631, 11.088], [0.283, 8.174, 9.692], [2.338, 2.895, 5.84], [7.973, 1.146, 11.952], [3.585, 6.732, 9.785], [9.888, 5.686, 9.651], [3.351, 7.867, 7.436], [0.69, 3.065, 5.708], [9.98, 10.101, 7.211], [4.397, 5.188, 5.951], [4.979, 10.232, 9.678], [5.925, 9.166, 8.938], [5.175, 5.174, 11.656], [5.934, 4.643, 5.748], [2.359, 10.478, 5.685], [3.961, 5.355, 7.519], [3.424, 9.337, 5.263], [2.252, 0.192, 7.317], [2.692, 1.472, 5.09], [4.458, 0.77, 8.525], [8.807, 7.499, 6.41], [10.143, 7.243, 7.273], [4.354, 6.725, 5.336], [1.344, 9.124, 12.14], [8.432, 3.159, 10.05], [5.886, 3.51, 9.656], [9.003, 0.622, 7.993], [7.481, 0.161, 7.563], [5.759, 7.589, 11.042], [3.715, 5.142, 21.394], [4.865, 3.39, 21.819], [7.446, 8.658, 17.543], [5.069, 3.751, 16.124], [0.286, 6.838, 16.32], [0.129, 10.303, 16.401], [10.114, 3.4, 21.823], [1.125, 10.546, 18.07], [4.158, 5.428, 16.798], [1.231, 3.27, 18.184], [2.422, 3.398, 21.77], [9.02, 6.37, 16.941], [5.185, 5.142, 20.005], [8.899, 3.564, 17.679], [9.332, 8.925, 16.88], [5.184, 8.643, 20.002], [10.111, 10.399, 21.818], [2.435, 1.509, 14.233], [7.669, 10.398, 21.768], [7.711, 8.647, 19.811], [5.186, 1.645, 20.0], [1.485, 1.691, 16.042], [2.42, 10.395, 21.765], [6.859, 10.474, 18.172], [1.334, 6.737, 18.015], [2.464, 1.65, 19.81], [2.155, 1.838, 12.294], [2.462, 8.649, 19.806], [3.667, 3.136, 17.517], [4.862, 10.394, 21.815], [4.859, 6.892, 21.818], [3.325, 10.194, 14.227], [3.368, 5.526, 13.314], [1.05, 10.4, 20.292], [2.701, 1.443, 17.776], [7.713, 5.146, 19.813], [10.11, 6.896, 21.819], [3.488, 7.478, 12.323], [7.668, 6.9, 21.768], [0.985, 8.644, 15.363], [6.303, 3.394, 20.293], [7.608, 1.844, 17.679], [1.053, 3.4, 20.294], [4.054, 2.24, 14.88], [6.598, 6.934, 18.145], [7.714, 1.649, 19.812], [6.405, 9.136, 15.917], [7.672, 3.398, 21.77], [2.53, 4.998, 17.719], [3.712, 8.643, 21.391], [8.963, 8.647, 21.396], [7.594, 5.198, 17.648], [6.299, 6.894, 20.294], [8.966, 5.146, 21.397], [2.418, 6.899, 21.761], [3.718, 1.644, 21.394], [2.777, 6.785, 14.68], [-0.035, 3.159, 16.565], [6.301, 10.395, 20.293], [-0.066, 8.649, 20.006], [6.826, 4.735, 15.907], [6.374, 3.446, 18.15], [0.339, 0.451, 14.239], [3.949, 0.231, 16.93], [8.966, 1.649, 21.397], [5.319, 0.227, 15.486], [-0.064, 1.653, 20.006], [2.464, 5.144, 19.808], [1.048, 6.898, 20.29], [4.739, 4.693, 14.262], [6.352, 1.807, 16.103], [-0.066, 5.148, 20.004], [1.091, 4.922, 16.227], [5.971, 0.328, 13.503], [1.698, 4.453, 13.411], [8.822, 7.073, 13.396], [6.557, 5.391, 14.248], [10.211, 10.465, 12.516], [10.024, 3.506, 14.625], [2.38, 8.516, 13.92], [7.302, 6.312, 12.811]]}, "run_times": ["melt and quench of 2 cells with the learned potential PET-MAD, 64 runs (153 atoms): 2,410 to 6,810 s each on 4 vCPUs (AMD EPYC, Intel Xeon).", "r²SCAN relaxation, 128 runs (153 atoms): 100 to 807 s each on 16 vCPUs (AMD EPYC, Intel Xeon).", "HSE06 single point, 4 runs (153 atoms): 536 to 932 s each on 16 vCPUs (AMD EPYC, Intel Xeon)."]}